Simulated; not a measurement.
{"material": "amorphous SiO₂/largely crystalline HfO₂ with an oxide layer of P, at 3.6×10¹⁴ cations/cm²", "family": "thinner and thicker dipole layers between amorphous silica and largely crystalline hafnia", "design": {"dopant": "P", "codopant": null, "share": 50, "cations": 4}, "added_cations_1e14_per_cm2": {"P": 3.63}, "method": "Learned potentials made this structure. NEP89 quenched the two films, and PET-MAD relaxed them, and then, with every mass set to 25 u, melted the middle of the stack at 5000 K, held it at 3200 K for 4.5 ps, cooled it to 1400 K in 9 ps and then to 100 K, and relaxed it. r²SCAN at 500 eV (PAW, Γ point, dipole correction) then relaxed it for up to 12 steps, towards 0.12 eV/Å. Atoms tagged 0 stayed where the potentials put them, and those tagged 2 moved as one body. The undoped stacks' and crystalline oxides' values were calculated beforehand in the DFT code, with the same PAW files. A threshold shift is the vacuum step of a blank, which is the same stack with a layer of HfO₂, less this stack's. In trials with P alone, at eight cations a cell, no chain of bonds joined the silica to the hafnia in 3 of 16 cells. The shift of such a cell is that of two separate faces with the oxide between them, and not of a bonded gate stack. The blank's layer has as many cations as this one. What HSE06 adds to the blank is taken from a blank with eight. No cell was tested for whether bonds still join the silica to the hafnia.", "check_against_measurements": "At this dose the method failed its check. With La, Al and Y, mean shifts from the blank were 0.165 V off, where predicting no shift gives 0.166, though the three came out in the measured order. From the stack with no layer, which wasn't the check's zero, they were 0.05 V off. The measured values were interpolated or scaled from other doses, and the other elements and quantities are unchecked at this one. No measured shift was compared for P.", "limits": "There is no silicon channel, gate metal or fixed charge, and the layer was put at the interface by hand. The potentials have no explicit long-range electrostatics. PET-MAD's energies favour large dipoles more than r²SCAN's do, so it probably exaggerates differences between layers. The slab's free faces can set its gap. The melt's height is fixed by an assumed volume for each oxide, which the added thickness mostly repeats.", "note": "This is one small glass. Its step scatters from glass to glass by 0.6 to 1.2 V, depending on the layer, so only the mean of many is a prediction. A state's shares are as the DFT code divides it among the atoms, and another division would give other shares.", "zero_of_the_shifts": "The blank only adds HfO₂ to HfO₂, which should shift nothing, yet its vacuum step lies 0.21 ± 0.05 V from that of the stack with no layer, for an unknown cause. So the zero of these shifts is unsure by about that much, and those from the blank were mostly more negative than the measured ones.", "threshold_shift_of_all_cells_V": {"mean": -0.43, "standard_error": 0.091, "cells": 123, "mean_from_the_stack_with_no_layer": -0.207}, "r2SCAN": {"vacuum_step_hafnia_less_silica_eV": -0.799, "slab_gap_eV": 3.996, "highest_filled_state_shares": {"Si": 0.0, "O": 0.94, "Hf": 0.06, "P": 0.01}, "lowest_empty_state_shares": {"Si": 0.0, "O": 0.47, "Hf": 0.53, "P": 0.0}, "threshold_shift_V": -0.557, "largest_force_left_eV_per_angstrom": 0.883, "dopants": {"P": {"effective_coordination_number": 3.94, "oxygen_bond_angstrom": 1.538, "share_of_its_oxygens_on_Si": 0.38, "share_of_its_oxygens_on_Hf": 0.62}}, "Si_O_Si_bridges": 44, "oxygens_on_one_Si": 8, "O_O_bonds": 0}, "structure_from_the_learned_potentials": {"cell_angstrom": [10.5, 10.5, 28.0], "elements": "Si Si O O O O Si Si O Si Si Si O O Si O O O O O Si Si Si O Si Si O O Si Si O Si O O O O O Si Si O O O O O O O O O O O Si O Si O O O Si O O O Si O O O O O O O O Si Si O O O O O O O O Hf Hf O Hf Hf O O Hf O O Hf Hf O O O Hf O O O O O O O Hf O O Hf Hf Hf Hf O O Hf Hf O O O Hf Hf O O O O O O Hf O O Hf Hf O O O O Hf O O Hf O O O Hf O Hf O P O O O O O O P P O O O O P", "tags": "01010001011101111101010101100000111011110001101110110101101000011001101012222211222222211221121212121111111222211221222111212212121221111122111111111111111111", "positions_angstrom": [[0.085, 1.847, 6.214], [1.016, 8.172, 9.271], [5.733, 1.923, 8.876], [1.68, 2.561, 11.233], [9.48, 2.924, 5.582], [9.494, 8.159, 6.154], [8.336, 3.964, 6.209], [0.542, 9.487, 12.056], [6.788, 7.422, 5.924], [3.271, 2.3, 11.244], [6.762, 2.116, 10.114], [5.121, 0.093, 11.833], [6.843, 3.628, 5.635], [3.496, 7.192, 11.305], [5.046, 7.544, 10.971], [3.962, 2.787, 12.672], [5.975, 6.256, 11.361], [9.918, 8.404, 12.51], [8.656, 5.58, 6.105], [7.57, 7.667, 13.595], [0.212, 9.227, 6.505], [0.694, 3.85, 11.021], [4.4, 2.756, 8.481], [10.228, 4.029, 12.263], [8.275, 7.118, 6.586], [8.668, 7.088, 9.725], [1.188, 9.105, 10.619], [4.267, 8.167, 5.142], [3.259, 9.254, 5.893], [3.869, 7.798, 8.261], [1.657, 8.867, 5.781], [5.261, 3.991, 5.896], [8.729, 2.316, 13.442], [8.248, 5.638, 10.291], [1.836, 6.882, 13.218], [4.216, 2.88, 5.271], [5.415, 8.989, 11.618], [9.096, 0.756, 13.255], [7.12, 5.06, 11.318], [3.75, 3.146, 9.915], [1.594, 2.156, 5.665], [10.28, 0.24, 6.018], [2.362, 7.375, 8.689], [4.99, 7.888, 9.403], [0.803, 7.925, 15.114], [8.092, 7.309, 8.206], [8.299, 1.836, 9.599], [3.754, 0.737, 11.147], [6.618, 3.641, 10.693], [3.715, 9.208, 7.463], [9.105, 3.974, 13.399], [8.041, 8.145, 10.851], [5.203, 6.975, 5.821], [7.771, 4.727, 12.772], [8.313, 3.641, 7.79], [10.386, 0.467, 12.273], [8.302, 8.579, 12.422], [0.012, 2.103, 7.815], [10.296, 7.155, 9.618], [4.516, 6.73, 7.261], [3.172, 1.799, 5.942], [5.078, 5.465, 5.196], [3.427, 1.845, 7.553], [1.646, 5.217, 11.061], [10.261, 3.643, 9.71], [3.462, 0.288, 5.385], [4.916, 3.97, 7.508], [7.992, 10.158, 12.722], [6.322, 1.026, 11.235], [9.313, 2.744, 8.683], [2.62, 6.066, 12.03], [0.502, 9.185, 8.123], [0.067, 7.078, 17.608], [4.303, 4.117, 21.045], [1.826, 2.362, 22.803], [4.635, 5.867, 22.856], [9.885, 2.36, 22.857], [1.827, 5.864, 22.803], [4.922, 0.15, 13.426], [0.382, 5.953, 15.907], [3.192, 9.364, 21.33], [7.075, 9.365, 22.801], [5.78, 7.613, 22.431], [0.529, 4.109, 22.432], [4.303, 0.615, 21.046], [1.775, 7.614, 20.844], [0.528, 7.61, 22.431], [5.568, 10.15, 18.279], [8.443, 0.94, 16.995], [0.531, 0.61, 22.432], [8.443, 9.363, 21.329], [0.668, 9.214, 19.056], [5.919, 2.355, 18.528], [9.555, 0.611, 21.044], [4.229, 1.957, 17.479], [7.026, 7.61, 20.844], [9.666, 4.763, 14.699], [1.826, 9.362, 22.803], [0.569, 2.249, 18.672], [7.077, 5.865, 22.804], [7.944, 4.134, 17.124], [5.306, 5.233, 18.061], [6.843, 4.253, 18.711], [4.489, 4.164, 14.844], [2.915, 0.473, 17.173], [1.839, 7.686, 18.644], [1.934, 3.921, 18.67], [3.192, 5.866, 21.33], [5.778, 0.613, 22.432], [4.634, 9.363, 22.856], [7.073, 2.362, 22.801], [4.728, 10.018, 15.218], [8.563, 7.589, 18.206], [9.886, 5.861, 22.854], [1.775, 4.113, 20.846], [5.981, 6.551, 15.309], [8.442, 2.36, 21.331], [8.443, 5.861, 21.329], [4.632, 2.366, 22.858], [8.282, 9.414, 19.148], [3.802, 7.527, 17.492], [3.182, 9.232, 19.276], [9.553, 4.109, 21.046], [8.347, 2.442, 19.21], [3.193, 2.365, 21.329], [7.025, 0.612, 20.845], [0.385, 4.502, 17.432], [5.778, 4.114, 22.433], [9.504, 3.043, 17.544], [7.023, 4.114, 20.846], [8.277, 5.865, 19.214], [1.775, 0.615, 20.845], [9.554, 7.612, 21.042], [5.086, 8.29, 18.774], [3.333, 3.751, 17.213], [2.553, 5.819, 19.217], [7.226, 0.666, 18.704], [2.071, 3.717, 14.088], [4.304, 7.615, 21.043], [9.885, 9.36, 22.856], [1.549, 0.428, 18.652], [6.645, 7.619, 17.895], [4.258, 5.604, 16.412], [5.168, 1.241, 15.9], [3.481, 3.906, 13.719], [3.044, 2.225, 19.244], [6.436, 9.004, 15.376], [2.306, 5.906, 16.049], [3.302, 8.452, 14.753], [9.388, 0.085, 14.755], [10.22, 2.134, 15.881], [7.07, 7.598, 15.134], [1.938, 8.15, 14.152], [1.712, 9.376, 13.197], [3.72, 5.171, 12.781], [0.229, 10.382, 16.896], [8.35, 7.421, 15.989], [9.747, 0.697, 16.131]]}, "structure_after_r2SCAN": {"cell_angstrom": [10.5, 10.5, 28.0], "elements": "Si Si O O O O Si Si O Si Si Si O O Si O O O O O Si Si Si O Si Si O O Si Si O Si O O O O O Si Si O O O O O O O O O O O Si O Si O O O Si O O O Si O O O O O O O O Si Si O O O O O O O O Hf Hf O Hf Hf O O Hf O O Hf Hf O O O Hf O O O O O O O Hf O O Hf Hf Hf Hf O O Hf Hf O O O Hf Hf O O O O O O Hf O O Hf Hf O O O O Hf O O Hf O O O Hf O Hf O P O O O O O O P P O O O O P", "tags": "01010001011101111101010101100000111011110001101110110101101000011001101012222211222222211221121212121111111222211221222111212212121221111122111111111111111111", "positions_angstrom": [[0.085, 1.847, 6.214], [1.026, 8.151, 9.243], [5.733, 1.923, 8.876], [1.586, 2.466, 11.018], [9.48, 2.924, 5.582], [9.494, 8.159, 6.154], [8.336, 3.964, 6.209], [0.625, 9.381, 12.002], [6.788, 7.422, 5.924], [3.166, 2.199, 11.15], [6.75, 2.104, 10.126], [5.078, 0.068, 11.836], [6.843, 3.628, 5.635], [3.583, 7.118, 11.124], [5.134, 7.546, 10.898], [3.596, 2.647, 12.692], [6.046, 6.255, 11.322], [9.983, 8.294, 12.371], [8.656, 5.58, 6.105], [7.678, 7.512, 13.404], [0.212, 9.227, 6.505], [0.69, 3.825, 10.892], [4.4, 2.756, 8.481], [10.291, 3.968, 12.182], [8.275, 7.118, 6.586], [8.698, 7.045, 9.688], [1.316, 9.022, 10.589], [4.267, 8.167, 5.142], [3.259, 9.254, 5.893], [3.869, 7.798, 8.261], [1.657, 8.867, 5.781], [5.261, 3.991, 5.896], [8.823, 2.168, 13.327], [8.297, 5.601, 10.279], [1.951, 6.784, 13.0], [4.216, 2.88, 5.271], [5.428, 8.977, 11.602], [9.206, 0.624, 13.102], [7.16, 5.028, 11.294], [3.75, 3.13, 9.923], [1.594, 2.156, 5.665], [10.28, 0.24, 6.018], [2.362, 7.375, 8.689], [5.057, 7.929, 9.338], [1.008, 7.521, 15.01], [8.092, 7.309, 8.206], [8.302, 1.846, 9.62], [3.722, 0.674, 11.064], [6.594, 3.638, 10.666], [3.715, 9.208, 7.463], [9.158, 3.826, 13.306], [8.056, 8.133, 10.742], [5.203, 6.975, 5.821], [7.828, 4.609, 12.719], [8.313, 3.641, 7.79], [10.473, 0.367, 12.084], [8.374, 8.505, 12.303], [0.012, 2.103, 7.815], [10.321, 7.12, 9.576], [4.516, 6.73, 7.261], [3.172, 1.799, 5.942], [5.078, 5.465, 5.196], [3.427, 1.845, 7.553], [1.681, 5.151, 10.879], [10.227, 3.723, 9.617], [3.462, 0.288, 5.385], [4.916, 3.97, 7.508], [8.049, 10.076, 12.609], [6.275, 1.034, 11.255], [9.313, 2.744, 8.683], [2.695, 5.995, 11.8], [0.502, 9.185, 8.123], [0.377, 6.487, 17.325], [4.765, 3.582, 20.716], [2.288, 1.827, 22.473], [5.097, 5.332, 22.527], [10.347, 1.825, 22.528], [2.288, 5.33, 22.474], [4.778, 0.116, 13.403], [0.833, 5.432, 15.616], [3.654, 8.829, 21.0], [7.537, 8.831, 22.472], [6.242, 7.078, 22.102], [0.991, 3.574, 22.103], [4.765, 0.08, 20.716], [2.237, 7.08, 20.515], [0.99, 7.076, 22.102], [6.155, 9.621, 17.948], [9.213, 0.372, 16.836], [0.993, 0.075, 22.103], [8.905, 8.828, 21.0], [1.247, 8.713, 18.413], [6.452, 1.799, 18.388], [10.017, 0.076, 20.715], [4.838, 1.755, 17.211], [7.487, 7.076, 20.515], [9.774, 4.534, 14.61], [2.288, 8.827, 22.473], [1.117, 1.66, 18.274], [7.539, 5.331, 22.475], [8.369, 3.481, 16.778], [5.742, 4.442, 17.681], [7.372, 3.713, 18.411], [4.614, 4.054, 14.562], [3.674, 0.075, 16.745], [2.379, 7.074, 18.104], [2.372, 3.405, 18.355], [3.654, 5.331, 21.001], [6.24, 0.078, 22.103], [5.096, 8.828, 22.527], [7.535, 1.827, 22.472], [4.898, 9.893, 15.213], [8.962, 7.037, 17.881], [10.348, 5.326, 22.525], [2.237, 3.578, 20.517], [6.278, 6.209, 15.091], [8.904, 1.825, 21.001], [8.905, 5.326, 21.0], [5.094, 1.832, 22.528], [8.745, 8.843, 18.83], [4.422, 7.102, 17.281], [3.681, 8.753, 18.934], [10.015, 3.574, 20.716], [8.865, 1.935, 18.907], [3.654, 1.831, 21.0], [7.487, 0.078, 20.516], [0.837, 3.993, 17.14], [6.24, 3.58, 22.104], [9.995, 2.517, 17.241], [7.485, 3.58, 20.517], [8.755, 5.276, 18.892], [2.237, 0.081, 20.515], [10.016, 7.077, 20.713], [5.663, 7.848, 18.613], [3.644, 3.326, 16.841], [3.085, 5.29, 18.902], [7.772, 0.145, 18.395], [2.103, 4.143, 14.159], [4.766, 7.08, 20.714], [10.347, 8.826, 22.527], [2.194, -0.116, 18.242], [7.013, 6.875, 17.721], [4.692, 5.287, 16.274], [5.829, 1.016, 15.692], [3.487, 3.934, 13.584], [3.565, 1.726, 18.895], [6.505, 8.687, 15.228], [2.688, 5.806, 16.25], [3.451, 8.25, 14.601], [9.686, -0.228, 14.463], [10.66, 1.78, 15.469], [7.246, 7.372, 14.945], [2.077, 7.965, 14.049], [1.724, 9.246, 13.209], [3.779, 5.024, 12.495], [1.076, 10.055, 16.221], [8.55, 7.271, 15.752], [10.363, 0.295, 15.75]]}, "run_times": ["melt and quench of 2 cells with the learned potential PET-MAD, 64 runs (158 atoms): 2,179 to 6,415 s each on 4 vCPUs (AMD EPYC, Intel Xeon).", "r²SCAN relaxation, 128 runs (158 atoms): 103 to 735 s each on 16 vCPUs (AMD EPYC, Intel Xeon).", "HSE06 single point, 4 runs (158 atoms): 361 to 470 s each on 16 vCPUs (AMD EPYC)."]}